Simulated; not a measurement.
{"formula": "Fr2CaCl4", "space_group": "I4/mmm", "property": "electric field gradients and quadrupole couplings", "method": {"name": "r²SCAN+rVV10", "program": "dft", "known_error": "In our tests on 74 crystals, 83 quadrupole couplings of various elements lay typically 10% from the measured ones, and within 25% four times in five, though small ones can be far off."}, "notes": ["The gradients are for atoms at rest. Vzz is the tensor's principal value of largest size. A coupling is the size of eQVzz/h, for the isotope's tabulated quadrupole moment Q (Stone, IAEA, INDC(NDS)-0833, 2021). A site's number counts its element's sites in the structure's order.", "We haven't compared a gradient at Fr with measurement, so the known error doesn't cover it.", "The values leave out spin–orbit coupling.", "The remaining notes are on the crystal's structure and ground state.", "Nearly all the compounds of Fr from which the hull is built are copies of like elements' compounds, so a missing competing phase is likelier than usual.", "The gap of a halide in r²SCAN+rVV10 is typically 25 to 35% too narrow, by our tests."], "values": {"sites": {"Fr": {"Vzz_1e21_V_per_m2": -3.94, "asymmetry": 0.0}, "Ca": {"Vzz_1e21_V_per_m2": -0.46, "asymmetry": 0.0, "isotope": "43Ca", "quadrupole_coupling_size_MHz": 0.454, "highest_NQR_line_MHz": 0.097}, "Cl1": {"Vzz_1e21_V_per_m2": 3.06, "asymmetry": 0.25, "Vzz_axis": "at right angles to c (towards a neighbouring Ca)", "isotope": "35Cl", "quadrupole_coupling_size_MHz": 6.04, "highest_NQR_line_MHz": 3.05}, "Cl2": {"Vzz_1e21_V_per_m2": 1.45, "asymmetry": 0.0, "Vzz_axis": "along c (towards a neighbouring Ca)", "isotope": "35Cl", "quadrupole_coupling_size_MHz": 2.86, "highest_NQR_line_MHz": 1.43}}}, "structure": {"cell": {"a": 5.355, "c": 17.477}, "sites": [["Fr", "4e", 0, 0, 0.3557], ["Ca", "2a", 0, 0, 0], ["Cl", "4c", 0, 0.5, 0], ["Cl", "4e", 0, 0, 0.1557]], "relaxed_in": "r²SCAN+rVV10", "starting_structure": "a guess, made by putting other elements into another crystal's structure, with its cell estimated from like compounds, by learned potentials and a fit to DFT's volumes"}, "ground_state": {"method": "r²SCAN+rVV10", "program": "dft", "energy_above_hull_meV_per_atom": 8, "magnetic_order": "none"}, "notes_on_the_results": {"notes": ["By Löwdin's projections, Cl1's p orbital along the axis of Vzz holds 1.82 electrons, and the two across it 1.90 each on average; Cl2's p orbital along the axis of Vzz holds 1.87 electrons, and the two across it 1.92 each on average. These counts move charge from anions to cations, so they compare only between sites with like neighbours, and to about 0.03 electron. In our tests an imbalance of under 0.2 electron followed the gradient poorly."]}, "run_times": {"this_property": ["r²SCAN+rVV10 single point with electric field gradients (7 atoms, 147 k-points): 11 s on 4 vCPUs (AMD EPYC).", "r²SCAN+rVV10 single point (7 atoms, 147 k-points): 15 s on 4 vCPUs (Intel Xeon).", "Together these used 1.7 vCPU-minutes."]}}